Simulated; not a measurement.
{"property": "binding energies and charge levels of a defect pair", "host": "α-quartz SiO₂", "formula": "SiO2", "space_group": "P3_221", "defect": "Hf on a site of Si next to N on a site of O", "symbol": "Hf_Si–N_O", "method": "The defects' values and the gaps are calculated by DFT, and not measured. The main ones are the hybrid HSE06's, with PBE0's and r²SCAN's beside them where those were obtained. The program is the DFT code, a plane-wave PAW code, at 420 eV, with one mean-value k-point in each supercell. In every functional the cell is held at r²SCAN's lattice, and the host's sites and the distances between them are r²SCAN's. At each charge r²SCAN relaxed many starts in the small cell (sites, bonds made or broken, spins and random moves), and the best of those in the main cell. HSE06 then relaxed the best few at the charges that might be stable, with further starts where a carrier might settle on one atom. PBE0, whose gap is wider, relaxed HSE06's lowest states again. Charged cells have Kumagai and Oba's correction (Phys. Rev. B 89, 195205), by our own code, with the static permittivity. Band edges are the perfect crystal's in the same functional, a hybrid's from a coarse mesh plus r²SCAN's change to a fine one, and they aren't shifted to the measured gap. As a check of the size, r²SCAN's lowest structures were relaxed again in the large cell. There is no spin–orbit coupling, dispersion term or vibrational energy. Each run's spin is collinear and fixed. Open shells with no net spin were tried only on dangling bonds in a covalent crystal, or where some moments had turned over by themselves. Holes on separate anions were mostly tried only with parallel spins, so their net spin is undecided.", "known_error": "Against 60 measured levels of pairs, most of them in Si and none a deep one in an oxide, this method's HSE06 missed by 0.09 eV on average and by at most 0.42, so close levels or spins may be in the wrong order, and 14 of the 60 came out metastable or at or beyond a band's edge. Against 18 measured binding energies HSE06 missed by 0.21 eV on average and by at most 0.74, nearly always binding too strongly. Other functionals' values weren't checked against measurements. Levels in wide-gap oxides and nitrides are probably less sure, since they move with the share of exact exchange. The large cell moved about 95% of r²SCAN's levels and bindings by 0.09 eV or less, though it tends to move a layered host's further. Searching 61 defects again, with three times the random moves, found a lower state in HSE06 for 5 of them, by 0.2 to 0.5 eV, and at 7 of 183 stable charges.", "definitions": "The two parts are nearest neighbours of their kinds of site, and an interstitial lies beside its partner or on an atom beside it. A binding energy is the separate parts' energy less the pair's, so it's positive where they attract. At a fixed charge the parts share it in the cheapest way that their counted states allow, which may leave a hole (h⁺) or an electron (e⁻) to the crystal. At a given Fermi level each has its own stable charge, and electrons come and go at that level. A neutral defect is the lowest of its neutral state and its charged ones with their carriers given to the crystal, at the band's edge or self-trapped. Each charge has the lowest sites, shape and spin that were found for it, so a level may join states on unlike sites. Levels are thermodynamic. Stable charges, structures and unlabelled values are HSE06's. A level at or just beyond an edge is of a localised state, and may lie inside the real gap, above all where HSE06's is too narrow. Another functional's values are for the same charges, from its own valence band, and may lie outside its own gap. They're left out where no such state was obtained in it, or its lowest isn't counted. A state isn't counted if a carrier has over 30% of its weight spread on the far half of the atoms, so shallow, hydrogen-like levels are missing, and such a donor or acceptor shows as charged across the gap. Nor is one in which the host breaks down at an extreme charge, by joining its anions with more holes than the parts bring or by further atoms leaving their sites, though most that have a milder charge's shape do count, as do most pairs with v_O at +2. Such states weren't searched in full. A state's energy is its cell's less the perfect cell's, with its electrons exchanged at the valence band's top and no reservoir for its atoms. Its nearest atoms are in Å from its middle. An atom's moment is the spin in its share of the cell, which can be a neighbour's dangling bond's. A small v is a vacancy.", "notes_with_values_in_HSE06_unless_they_name_another_method": ["Some of these results are doubtful; see the notes after them."], "band_gap_eV": {"HSE06": 7.78, "PBE0": 8.55, "r2SCAN": 6.6}, "binding_energies": {"at_fixed_charge": [{"reaction": "Hf_Si(0) + N_O(+1) + 3 h⁺ → Hf_Si–N_O(+4)", "doubt": "Undecided, since in HSE06 it would move by +0.9 eV with the rearranged states that aren't counted.", "binding_eV": {"HSE06": 1.84}}, {"reaction": "Hf_Si(0) + N_O(+1) + 2 h⁺ → Hf_Si–N_O(+3)", "binding_eV": {"HSE06": 1.83}}, {"reaction": "Hf_Si(0) + N_O(+1) + h⁺ → Hf_Si–N_O(+2)", "binding_eV": {"HSE06": 1.59}}, {"reaction": "Hf_Si(0) + N_O(+1) → Hf_Si–N_O(+1)", "binding_eV": {"HSE06": 0.18, "PBE0": 0.19, "r2SCAN": 0.11, "r2SCAN_in_the_large_cell": 0.12}}, {"reaction": "Hf_Si(0) + N_O(0) → Hf_Si–N_O(0)", "binding_eV": {"HSE06": -0.24, "PBE0": -0.24, "r2SCAN": -0.24, "r2SCAN_in_the_large_cell": -0.24}}, {"reaction": "Hf_Si(0) + N_O(-1) → Hf_Si–N_O(-1)", "binding_eV": {"HSE06": -0.21, "PBE0": -0.21, "r2SCAN": -0.19, "r2SCAN_in_the_large_cell": -0.18}}], "by_fermi_level_in_HSE06": [{"fermi_level": "the valence band's top", "reaction": "Hf_Si(0) + N_O(+1) → Hf_Si–N_O(+4) + 3 e⁻", "doubt": "Undecided, since in HSE06 it would move by +2.1 eV with the rearranged states that aren't counted.", "binding_eV": {"HSE06": 1.84}}, {"fermi_level": "mid-gap", "reaction": "Hf_Si(0) + N_O(-1) → Hf_Si–N_O(-1)", "binding_eV": {"HSE06": -0.21}}, {"fermi_level": "the conduction band's bottom", "reaction": "Hf_Si(0) + N_O(-1) → Hf_Si–N_O(-1)", "binding_eV": {"HSE06": -0.21}}], "between_neutral_defects_in_HSE06": {"binding_eV": {"HSE06": -0.24}, "with_their_carriers_in_the_crystal": []}, "further_apart_in_r2SCAN": {"charge": -1, "about": "Some pairings beyond nearest neighbours, on the nearest pair's kinds of site, each relaxed once at its spin, with no search. A negative energy means that it's bound more strongly.", "pairings": [{"sites_apart_Å": 3.53, "energy_above_the_nearest_pair_eV": {"r2SCAN": -0.68}}, {"sites_apart_Å": 3.53, "energy_above_the_nearest_pair_eV": {"r2SCAN": -0.44}}, {"sites_apart_Å": 3.62, "energy_above_the_nearest_pair_eV": {"r2SCAN": -0.83}}]}}, "stable_charges_in_HSE06": [4, 3, 2, 1, 0, -1], "charge_transition_levels": [{"transition": "(+4/+3)", "above_valence_band_eV": {"HSE06": 0.01, "PBE0": 0.41, "r2SCAN": -0.79}, "below_conduction_band_in_HSE06_eV": 7.77}, {"transition": "(+3/+2)", "above_valence_band_eV": {"HSE06": 0.24, "PBE0": 0.63, "r2SCAN": -0.7, "r2SCAN_in_the_large_cell": -0.71}, "below_conduction_band_in_HSE06_eV": 7.54}, {"transition": "(+2/+1)", "above_valence_band_eV": {"HSE06": 1.4, "PBE0": 1.8, "r2SCAN": 0.42, "r2SCAN_in_the_large_cell": 0.4}, "below_conduction_band_in_HSE06_eV": 6.38}, {"transition": "(+1/0)", "above_valence_band_eV": {"HSE06": 1.74, "PBE0": 2.14, "r2SCAN": 0.87, "r2SCAN_in_the_large_cell": 0.88}, "below_conduction_band_in_HSE06_eV": 6.04}, {"transition": "(0/-1)", "above_valence_band_eV": {"HSE06": 3.71, "PBE0": 4.11, "r2SCAN": 2.85, "r2SCAN_in_the_large_cell": 2.84}, "below_conduction_band_in_HSE06_eV": 4.07}], "parts_alone": {"Hf_Si": {"stable_charges_in_HSE06": [0], "charge_transition_levels": [], "levels_at_or_just_beyond_an_edge_in_HSE06": [{"transition": "(0/-1)", "above_valence_band_eV": {"HSE06": 7.77, "PBE0": 8.18, "r2SCAN": 6.81, "r2SCAN_in_the_large_cell": 6.85}, "below_conduction_band_in_HSE06_eV": 0.01, "below_conduction_band_in_PBE0_eV": 0.37}]}, "N_O": {"stable_charges_in_HSE06": [1, 0, -1], "charge_transition_levels": [{"transition": "(+1/0)", "above_valence_band_eV": {"HSE06": 1.32, "PBE0": 1.71, "r2SCAN": 0.52, "r2SCAN_in_the_large_cell": 0.52}, "below_conduction_band_in_HSE06_eV": 6.47}, {"transition": "(0/-1)", "above_valence_band_eV": {"HSE06": 3.74, "PBE0": 4.14, "r2SCAN": 2.9, "r2SCAN_in_the_large_cell": 2.91}, "below_conduction_band_in_HSE06_eV": 4.04}]}}, "states": [{"method": "HSE06", "charge": 5, "stable_for_fermi_levels_eV": null, "net_spin_μB": 0, "structure": "One Hf lies between the sites, with 6 O at 1.94 to 2.40 Å. One N lies between the sites, with 1 O at 1.07 Å. A 2-fold site of O is empty, 3.09 Å from the Hf and 1.31 Å from the N. A 4-fold site of Si is empty, 2.17 Å from the Hf and 1.07 Å from the N. The two empty sites are 1.62 Å apart. Those two atoms are 3.18 Å apart. Of the host's other atoms, these have drawn apart: O–Si from 1.61 to 2.98 Å.", "energy_eV": {"HSE06": -14901.332}, "of_which_Kumagai_Oba_correction_eV": 9.279}, {"method": "HSE06", "charge": 4, "stable_for_fermi_levels_eV": [0.0, 0.01], "net_spin_μB": 1, "structure": "One O lies between the sites, with 1 N at 1.12 Å, 6 O at 2.65 to 3.26 Å and 3 Si at 2.84 to 3.41 Å. One Hf lies between the sites, with 6 O at 1.88 to 2.57 Å. One N lies 0.58 Å from a 2-fold site of O, with 1 O at 1.12 Å and 1 Si at 2.01 Å. A 4-fold site of Si is empty, 1.57 Å from the O, 2.17 Å from the Hf and 1.74 Å from the N. A 2-fold site of O is empty, 1.42 Å from the O, 3.57 Å from the Hf and 2.37 Å from the N. The two empty sites are 1.62 Å apart. Its largest moments, in μB, are 0.51 on N and 0.38 on O.", "energy_eV": {"HSE06": -14902.779}, "of_which_Kumagai_Oba_correction_eV": 6.111, "nearest_atoms": ["O -0.41 -1.12 0.23", "Hf 1.25 2.10 -0.60", "N -0.16 -1.13 -0.86", "O -0.62 1.65 -0.57", "O 1.82 0.74 0.57", "Si 1.31 -2.16 -1.79", "O 1.41 3.84 0.74", "Si -2.85 0.17 2.07", "O 2.88 3.50 -1.14"], "next_state_found": {"method": "HSE06", "higher_by_eV": {"HSE06": 0.18}, "net_spin_μB": 1, "structure": "One Hf lies between the sites, with 6 O at 1.89 to 2.55 Å. One N lies between the sites, with 1 O at 1.15 Å. A 4-fold site of Si is empty, 2.15 Å from the Hf and 1.59 Å from the N. A 2-fold site of O is empty, 3.55 Å from the Hf and 1.48 Å from the N. The two empty sites are 1.62 Å apart. Those two atoms are 3.71 Å apart. Its largest moments, in μB, are 0.73 on N and 0.20 on O."}}, {"method": "HSE06", "charge": 3, "stable_for_fermi_levels_eV": [0.01, 0.24], "net_spin_μB": 0, "structure": "One Hf lies between the sites, with 6 O at 1.88 to 2.61 Å and 1 N at 2.41 Å. One N lies 0.34 Å from a 2-fold site of O, with 1 O at 1.19 Å, 1 Si at 1.87 Å and 1 Hf at 2.41 Å. A 4-fold site of Si is empty, 1.86 Å from the Hf and 1.45 Å from the N. A 2-fold site of O is empty, 3.34 Å from the Hf and 2.66 Å from the N. The two empty sites are 1.62 Å apart. Those two atoms are 2.41 Å apart. Of the host's other atoms, these have drawn apart: Si–O from 1.61 to 2.57 Å.", "energy_eV": {"HSE06": -14902.767}, "of_which_Kumagai_Oba_correction_eV": 3.513, "nearest_atoms": ["Hf 0.90 1.40 -0.55", "N 0.21 -0.86 -0.97", "O -0.75 -1.18 -0.34", "O 1.58 0.42 0.90", "Si 1.10 -2.33 -1.71", "O -0.98 1.55 -0.28", "Si -3.06 -0.17 2.14", "O 2.47 2.94 -0.99"], "next_state_found": {"method": "HSE06", "higher_by_eV": {"HSE06": 0.15}, "net_spin_μB": 2, "structure": "One O lies between the sites, with 1 N at 1.22 Å, 1 Si at 2.63 Å, 7 O at 2.69 to 3.33 Å and 1 Hf at 3.07 Å. One Hf lies between the sites, with 6 O at 1.87 to 2.62 Å and 1 N at 2.53 Å. One N lies on a 2-fold site of O, with 1 O at 1.22 Å, 1 Si at 1.82 Å and 1 Hf at 2.53 Å. A 4-fold site of Si is empty, 1.35 Å from the O, 1.89 Å from the Hf and 1.50 Å from the N. A 2-fold site of O is empty, 1.69 Å from the O, 3.35 Å from the Hf and 2.67 Å from the N. The two empty sites are 1.62 Å apart. Its largest moments, in μB, are 0.96 on O and 0.84 on N."}}, {"method": "HSE06", "charge": 2, "stable_for_fermi_levels_eV": [0.24, 1.4], "net_spin_μB": 1, "structure": "One Hf lies between the sites, with 5 O at 1.87 to 2.48 Å and 1 N at 2.15 Å. One N lies 0.69 Å from a 2-fold site of O, with 1 O at 1.31 Å, 1 Si at 1.80 Å and 1 Hf at 2.15 Å. A 4-fold site of Si is empty, 1.68 Å from the Hf and 1.47 Å from the N. Those two atoms are 2.15 Å apart. Its largest moments, in μB, are 0.60 on N and 0.29 on O.", "energy_eV": {"HSE06": -14902.528}, "of_which_Kumagai_Oba_correction_eV": 1.774, "nearest_atoms": ["Hf 1.03 0.26 -0.53", "N -1.01 0.40 0.15", "O -1.26 -0.51 1.06", "Si -1.82 1.29 -1.20", "O 0.51 -1.45 -1.21", "O 1.73 -0.33 1.10", "O 2.66 0.08 -2.02", "O -0.36 1.78 -1.92"], "next_state_found": {"method": "HSE06", "higher_by_eV": {"HSE06": 0.35}, "net_spin_μB": 1, "structure": "One Hf lies between the sites, with 6 O at 1.86 to 2.81 Å and 1 N at 2.31 Å. One N lies between the sites, with 1 O at 1.39 Å, 1 Si at 1.89 Å and 1 Hf at 2.31 Å. A 4-fold site of Si is empty, 1.38 Å from the Hf and 1.16 Å from the N. A 2-fold site of O is empty, 2.96 Å from the Hf and 1.05 Å from the N. The two empty sites are 1.62 Å apart. Those two atoms are 2.31 Å apart. Its largest moments, in μB, are 0.82 on N and 0.13 on O."}}, {"method": "HSE06", "charge": 1, "stable_for_fermi_levels_eV": [1.4, 1.74], "net_spin_μB": 2, "structure": "One Hf lies between the sites, with 5 O at 1.89 to 2.86 Å and 1 N at 2.34 Å. One N lies 0.36 Å from a 2-fold site of O, with 1 Si at 1.81 Å and 1 Hf at 2.34 Å. A 4-fold site of Si is empty, 1.04 Å from the Hf and 1.32 Å from the N. Those two atoms are 2.34 Å apart. Its largest moments, in μB, are 1.84 on N.", "energy_eV": {"HSE06": -14901.123}, "of_which_Kumagai_Oba_correction_eV": 0.545, "nearest_atoms": ["Hf -0.03 0.88 0.70", "N 0.14 -0.91 -0.80", "Si 0.97 -2.26 -1.67", "O -1.18 -0.36 1.59", "O -0.69 1.84 -0.79", "O 1.83 0.46 0.86"], "next_state_found": {"method": "HSE06", "higher_by_eV": {"HSE06": 0.18}, "net_spin_μB": 0, "structure": "One Hf lies between the sites, with 6 O at 1.89 to 2.75 Å and 1 N at 2.04 Å. One N lies 0.66 Å from a 2-fold site of O, with 1 O at 1.44 Å, 1 Si at 1.71 Å and 1 Hf at 2.04 Å. A 4-fold site of Si is empty, 1.53 Å from the Hf and 1.60 Å from the N. Those two atoms are 2.04 Å apart."}}, {"method": "HSE06", "charge": 0, "stable_for_fermi_levels_eV": [1.74, 3.71], "net_spin_μB": 1, "structure": "One Hf lies on a 4-fold site of Si, with 3 O at 1.92 Å and 1 N at 2.02 Å. One N lies on a 2-fold site of O, with 1 Si at 1.69 Å and 1 Hf at 2.02 Å. Those two atoms are 2.02 Å apart. Its largest moments, in μB, are 0.88 on N.", "energy_eV": {"HSE06": -14899.382}, "of_which_Kumagai_Oba_correction_eV": 0, "nearest_atoms": ["Hf 0.05 0.70 0.73", "N -0.05 -0.70 -0.73", "Si 1.01 -1.92 -1.21", "O -0.61 2.30 -0.10", "O -1.09 -0.06 2.07", "O 1.84 0.92 1.40"], "next_state_found": {"method": "HSE06", "higher_by_eV": {"HSE06": 0.07}, "net_spin_μB": 1, "structure": "One N lies 0.49 Å from a 2-fold site of O, with 1 Si at 1.69 Å and 1 Hf at 2.01 Å. One Hf lies on a 4-fold site of Si, with 3 O at 1.92 Å and 1 N at 2.01 Å. Those two atoms are 2.01 Å apart. Its largest moments, in μB, are 0.88 on N."}}, {"method": "HSE06", "charge": -1, "stable_for_fermi_levels_eV": [3.71, 7.78], "net_spin_μB": 0, "structure": "One Hf lies on a 4-fold site of Si, with 1 N at 1.88 Å and 3 O at 1.96 to 1.97 Å. One N lies 0.44 Å from a 2-fold site of O, with 1 Si at 1.62 Å and 1 Hf at 1.88 Å. Those two atoms are 1.88 Å apart.", "energy_eV": {"HSE06": -14895.672}, "of_which_Kumagai_Oba_correction_eV": 0.168, "nearest_atoms": ["Hf 0.33 -0.83 0.31", "N -0.33 0.83 -0.31", "Si -1.34 1.17 -1.53", "O 2.13 -0.52 1.01", "O 0.29 -2.16 -1.14", "O -0.82 -1.55 1.73"]}, {"method": "HSE06", "charge": -2, "stable_for_fermi_levels_eV": null, "net_spin_μB": 1, "structure": "One Hf lies on a 4-fold site of Si, with 1 N at 1.91 Å and 3 O at 2.01 to 2.03 Å. One N lies 0.41 Å from a 2-fold site of O, with 1 Si at 1.61 Å and 1 Hf at 1.91 Å. Those two atoms are 1.91 Å apart. Its largest moments, in μB, are 0.30 on Hf, 0.24 on Si and 0.12 on O.", "energy_eV": {"HSE06": -14886.743}, "of_which_Kumagai_Oba_correction_eV": 1.009}], "search": {"charges_tried": [-3, -2, -1, 0, 1, 2, 3, 4, 5], "r2SCAN_relaxations_in_the_small_cell": 459, "r2SCAN_relaxations_in_the_main_cell": 77, "HSE06_relaxations": 36}, "host_crystal": {"lattice": "relaxed in r²SCAN", "primitive_cell_Å": ["4.9208 0.0000 0.0000", "-2.4604 4.2615 0.0000", "0.0000 0.0000 5.4165"], "atoms_Å": ["Si 2.3079 0.0000 3.6110", "Si -1.1539 1.9987 1.8055", "Si 1.3064 2.2628 0.0000", "O -1.0889 3.1153 2.9720", "O 0.3069 1.7608 1.1665", "O 0.7820 3.6469 4.7775", "O 3.2424 0.6146 2.4444", "O 1.3715 1.1462 4.2499", "O 2.7673 2.5007 0.6389"], "static_permittivity_in_r2SCAN_xx_yy_zz": [4.4, 4.4, 4.6], "supercells": {"small": {"atoms": 72, "nearest_image_Å": 10.1}, "main": {"atoms": 144, "nearest_image_Å": 13, "matrix": [[-2, 1, 0], [-2, -3, 0], [2, 1, 2]], "k_point": [0.23, -0.23, -0.25]}, "large": {"atoms": 288, "nearest_image_Å": 16.9}}}, "notes_on_the_results": {"notes_with_values_in_HSE06_unless_they_name_another_method": ["Hf_Si–N_O(+4) has more of the host's atoms off their sites than at -1, so its further carriers may be held by the rearranged host as much as by the defect.", "Hf_Si–N_O(+4) has a charge correction of 6.1 eV, so its energy is less sure.", "Hf_Si–N_O(+4) fits a point charge poorly, so its correction may be off by 0.3 eV, by a rough estimate.", "Hf_Si–N_O(+3) has a charge correction of 3.5 eV, so its energy is less sure.", "Hf_Si–N_O(+3) fits a point charge poorly, so its correction may be off by 0.2 eV, by a rough estimate.", "Hf_Si–N_O(+4) has a state in which atoms of the host have joined or left their sites, which isn't counted, whether the host or a guest holds the further holes. It would lie under the less positive charges for a Fermi level below 0.59 eV. The state that is given lies 0.93 eV above it.", "Hf_Si–N_O(+5) has a state in which atoms of the host have joined or left their sites, which isn't counted, whether the host or a guest holds the further holes. It would lie under the less positive charges for a Fermi level below 0.77 eV.", "Hf_Si(-2) has a state in which atoms of the host have left their sites to take the further electrons, which isn't counted. It would lie under the more positive charges for a Fermi level above 7.18 eV."]}, "run_times": ["search of many r²SCAN relaxations, four at a time, in the small cell, 11 runs (72 atoms): 575 to 1,830 s each on 16 vCPUs (AMD EPYC, Intel Xeon).", "r²SCAN relaxation, in the main cell, 81 runs: 29 to 278 s each on 8 vCPUs (AMD EPYC, Intel Xeon).", "HSE06 band edges, in the primitive cell (9 atoms): 14 s on 32 vCPUs (AMD EPYC).", "r²SCAN band edges, in the primitive cell, 2 runs (9 atoms): 5 to 16 s each on 32 vCPUs (AMD EPYC).", "HSE06 relaxation, in the main cell, 37 runs: 5 to 24 s each on one H100.", "r²SCAN relaxation, in the large cell: 27 s on 32 vCPUs (AMD EPYC).", "r²SCAN relaxation, in the large cell, 6 runs: 6 to 16 s each on one H100.", "PBE0 relaxation, in the main cell, 7 runs: 5 to 11 s each on one H100.", "PBE0 band edges, in the primitive cell (9 atoms): 12 s on 32 vCPUs (AMD EPYC)."]}